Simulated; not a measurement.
{"formula": "MgB2", "space_group": "P6/mmm", "property": "vacancy", "of": {"defect": "B vacancy", "charge": 0}, "method": {"name": "r²SCAN supercell, relaxed in a fixed cell", "program": "dft", "known_error": "In 25 pure metals the vacancy's energy was 0.3 eV from the measured one on average and up to 1.1 eV off; no alloy or metallic compound was checked, and of magnetic compounds only two oxides, whose O vacancies were 0.3 and 0.9 eV too high."}, "notes": ["It is in a supercell of 72 atoms that repeats every 9.3 Å.", "Its cell was run without spin, so no moment was looked for.", "In the compound the chemical potential of B is at most its element's, and wherever it is lower, the vacancy costs less by as much."], "structure": {"cell": {"a": 3.068, "c": 3.514}, "sites": [["Mg", "1a", 0, 0, 0], ["B", "2d", "1/3", "2/3", 0.5]], "relaxed_in": "r²SCAN", "starting_structure": "a measured one from the Crystallography Open Database"}, "values": {"formation_energy_with_its_atom_put_in_its_element_eV": 1.82, "the_same_with_no_atom_moved_eV": 2.62, "element_as": "α-rhombohedral B (space group R-3m)", "change_of_net_moment_muB": null}, "ground_state": {"method": "r²SCAN", "program": "dft", "energy_above_hull_meV_per_atom": 0, "magnetic_order": "none"}, "notes_on_the_results": {"notes": ["Relaxing moves the nearest atoms: 3 B by 0.21 Å outwards on average.", "A learned potential (PET-OMat) gave DFT its first guess, and found no other low minimum by pushing the atoms around this vacancy."]}, "run_times": {"this_property": ["The learned potential PET-OMat, relaxations of a supercell with a vacancy (71 atoms, 1 defect position): 24 s on 16 vCPUs (AMD EPYC).", "r²SCAN relaxation in a fixed cell, 2 runs (3×3×3 k-mesh): 33 s (72 atoms, 4 steps) and 43 s (71 atoms, 5 steps) on 16 vCPUs (AMD EPYC).", "r²SCAN single point, 2 runs (3 atoms): 1 s (648 k-points) and 6 s (6,144 k-points) on 4 vCPUs (AMD EPYC).", "r²SCAN single point, 2 runs (71 atoms): 15 s (3×3×3 k-mesh) and 35 s (256 k-points) on 16 vCPUs.", "Together these used 40 vCPU-minutes.", "Its runs, timed or not, include those on the perfect crystal, but not any shared ones behind its element's energy."]}}